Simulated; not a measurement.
{"formula": "TiRh", "space_group": "P4/mmm", "property": "magnetic moments under pressure", "method": {"name": "r²SCAN, from cells of slightly less and more volume with the shape and atoms relaxed, at 0 K", "program": "dft", "known_error": "In our tests of r²SCAN on three strongly magnetic metals, the net moment's fall with pressure was within 12% of the measured one in two of them, but three times too small in YFe₂, and in 29 crystals whose d ln m/d ln V was 1 or more, another meta-GGA found no magnetic order in half, and typically differed by a factor of two in the rest."}, "notes": ["The remaining notes are on the crystal's structure and ground state.", "A real form can lie above another if it is made at high pressure or temperature. DFT can also misrank two forms, as r²SCAN puts rutile above anatase, and hcp Co above bcc."], "caution": "The crystal's structure or ground state is in some doubt; see the notes after the results.", "structure": {"cell": {"a": 2.945, "c": 3.395}, "sites": [["Ti", "1a", 0, 0, 0], ["Rh", "1d", 0.5, 0.5, 0.5]], "relaxed_in": "r²SCAN", "starting_structure": "a calculated one from the Materials Project"}, "values": {"log_moment_slope_with_log_volume": 2.37, "hydrostatic_bulk_modulus_GPa": 205}, "ground_state": {"method": "r²SCAN", "program": "dft", "energy_above_hull_meV_per_atom": 24, "magnetic_order": "antiferromagnetic", "kind_of_order_is_decided_in_this_method": false}, "notes_on_the_results": {"notes": ["With 2% less and more volume (steps of 0.02 in ln V), and the shape and atoms relaxed, in the same magnetic order, the pressure changes by +4.27 and −3.91 GPa, which is a bulk modulus of 205 GPa. Each 1% of volume changes a by 0.35% and c by 0.31%.", "The integral of the spin density's size, which is 0.18 μB per atom, changes by −4.82% when squeezed and by +4.65% when stretched, so d ln m/d ln V is 2.37.", "The remaining notes are on the crystal's structure and ground state.", "The crystal lies 24 meV per atom above another structure of this formula, one built by analogy with a form of ZrRh, in space group Cmcm.", "The magnetic order is undecided, since the lowest states are too close to rank with confidence. DFT often gives a metal weak moments that the real one lacks, so this one's may not be real."]}, "run_times": {"this_property": ["r²SCAN relaxation in a fixed cell, 5 runs (4 atoms, 3,584 k-points, spin-polarised, 1 step): 13 to 31 s each on 16 vCPUs, summing to 1.9 min."]}}